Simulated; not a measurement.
{"material": "amorphous Ga₁O₁.₂₉N₀.₁₄ on monolayer WS₂", "family": "amorphous insulators on monolayer channels", "design": {"channel": "WS2", "host": "Ga", "guest": null, "share": 0.3, "nitrogen": 0.1}, "what": "one periodic stack of amorphous Ga₁O₁.₂₉N₀.₁₄ and monolayer WS₂, with two interfaces", "formula": "Ga57W12H8N9O76S24", "method": "A stack is periodic, with one perfect trigonal prismatic sheet of 12 formula units between the two faces of a film of the insulator. The film was melted and quenched alone by the learned potential PET-MAD, with every mass set to 25 u, and four hydrogens on each face, which extra anions balance (two H₂O in an oxide). Restraints kept it within 21 Å, the anions apart, and each hydrogen on an anion near its face. That potential, with D3's dispersion, laid the sheet on the film and set the stack's height. Then r²SCAN+rVV10 relaxed its atoms for up to about eight steps at Γ, and r²SCAN at one other k-point lined up the sheet and the film's middle by the potentials at their atoms. The insulator's edges are medians over 6 cells of the glass alone, which PET-MAD quenched and r²SCAN relaxed. They are from PBE0 with 1/ε∞ of exact exchange, in one snapshot of PET-MAD's zero-point and 300 K vibrations. The sheet is cut from the 2H crystal, as r²SCAN+rVV10 relaxes that. Its edges are the free sheet's in HSE06, each moved as spin–orbit coupling moves r²SCAN's. The code is our DFT code, but for the crystal, the spin–orbit shifts and the glass's ε∞, which are VASP's.", "check_against_measurements": {"summary": "This method failed its check, against 20 barriers for holes by photoemission on MoS₂ and WS₂ of one or more layers. A change of insulator was 1.31 eV off (root mean square), where 0.5 was allowed and predicting no change gives 1.28. The values were 1.0 eV off, and the worst, one each of TiO₂ and ZnO, 2.5 eV. Three changes of channel on silica were 0.95 eV off, against 0.57. Six conduction edges by internal photoemission were from 0.4 eV too low to 1.4 eV too high. These figures are from before hydrogen was tethered to the anions in the melt. The channel's gap, which the barrier for electrons subtracts, is unchecked, as are the density, the permittivity and the bonds.", "properties": {}}, "caveats": ["The barriers rest on the dipoles of the film's faces, which the potential and the assumed amount of hydrogen set, and the standard errors leave that out. The potential feels no long-range field, and nothing keeps a film unpolarised. So a stack's barriers are for the film's middle, between faces whose own can differ by 2 eV. An insulator that is grown on a sheet may meet it quite differently, and its screening of the sheet's gap isn't included.", "A stack has a gap if r²SCAN gives it over 0.3 eV at its one k-point. The others are averaged in, and the mean is unsound if they are the majority.", "By our own rule, a cell is partly crystallised if its cations' strongest Bragg peak is over half a perfect crystal's. Glassy ones have 0.15 to 0.4 of it, and some lie between.", "The hybrid's gaps of these glasses can miss those of real films by about 2 eV either way. Silica's is 9.9 eV against a measured 8.9 (Afanas'ev and Stesmans, 2000).", "The quick quench leaves defects in some films, such as molecules of water, or silicon with under four anions."], "this_stack": {"electron_barrier_ev": 0.26, "hole_barrier_ev": 1.943, "r2scan_gap_at_one_k_point_ev": 2.354}, "mean_of_all_stacks": {"electron_barrier_ev": -0.213, "hole_barrier_ev": 2.412, "percent_with_a_gap": 93.75}, "partly_crystallised": false, "strongest_bragg_peak_of_the_cations": 0.313, "closest_pair_across_without_hydrogen": {"atoms": "S–O", "angstrom": 2.97}, "hydrogens_on_no_anion": 0, "oxygens_with_two_or_more_hydrogens": 0, "quench_ps": 15.0, "structure_from_learned_potential": {"lattice_angstrom": [[10.97, 0.0, 0.0], [-5.485, 9.5, 0.0], [0.0, 0.0, 25.45]], "sites_fractional": [["W", 0.1408, 0.6243, 0.0487], ["S", 0.8065, 0.2907, 0.9889], ["S", 0.8081, 0.2912, 0.1116], ["W", 0.3071, 0.9578, 0.0486], ["S", 0.9721, 0.6228, 0.9881], ["S", 0.9767, 0.6268, 0.1102], ["W", 0.14, 0.1239, 0.0487], ["S", 0.8076, 0.7916, 0.9888], ["S", 0.8088, 0.7916, 0.1112], ["W", 0.307, 0.4577, 0.0497], ["S", 0.9731, 0.1247, 0.9876], ["S", 0.9751, 0.1254, 0.1108], ["W", 0.4745, 0.7912, 0.0496], ["S", 0.1403, 0.4566, 0.9877], ["S", 0.1407, 0.4586, 0.1107], ["W", 0.4725, 0.2896, 0.0499], ["S", 0.1404, 0.9573, 0.987], ["S", 0.1415, 0.9585, 0.1102], ["W", 0.6405, 0.6247, 0.0505], ["S", 0.3082, 0.2921, 0.9879], ["S", 0.3054, 0.2896, 0.1104], ["W", 0.8077, 0.9581, 0.0498], ["S", 0.4739, 0.6241, 0.9886], ["S", 0.473, 0.6241, 0.1114], ["W", 0.6407, 0.1242, 0.0502], ["S", 0.3081, 0.791, 0.9875], ["S", 0.3069, 0.7919, 0.1102], ["W", 0.8084, 0.4576, 0.0505], ["S", 0.4756, 0.1254, 0.988], ["S", 0.4721, 0.123, 0.1106], ["W", 0.9748, 0.7916, 0.0492], ["S", 0.6412, 0.456, 0.9902], ["S", 0.6393, 0.4566, 0.1111], ["W", 0.9741, 0.2911, 0.0495], ["S", 0.6413, 0.9585, 0.9884], ["S", 0.6407, 0.9577, 0.1113], ["O", 0.1828, 0.4313, 0.7529], ["Ga", 0.0007, 0.2866, 0.5171], ["O", 0.7634, 0.0723, 0.4021], ["N", 0.5157, 0.8617, 0.3792], ["Ga", 0.3676, 0.1716, 0.3332], ["O", 0.3729, 0.3953, 0.2175], ["O", 0.5986, 0.6638, 0.3861], ["O", 0.0534, 0.2677, 0.3806], ["Ga", 0.3647, 0.4686, 0.7193], ["O", 0.7602, 0.3302, 0.7731], ["O", 0.2581, 0.7998, 0.3284], ["O", 0.257, 0.8124, 0.7743], ["O", 0.5119, 0.3131, 0.3856], ["Ga", 0.935, 0.0773, 0.5912], ["O", 0.9158, 0.34, 0.6868], ["O", 0.9989, 0.5989, 0.5064], ["Ga", 0.9272, 0.0746, 0.3876], ["Ga", 0.377, 0.9501, 0.4893], ["O", 0.6437, 0.119, 0.8559], ["Ga", 0.1523, 0.9972, 0.4287], ["O", 0.5387, 0.8436, 0.8105], ["Ga", 0.0774, 0.631, 0.6246], ["O", 0.0104, 0.5532, 0.3859], ["Ga", 0.0148, 0.9515, 0.299], ["Ga", 0.901, 0.4802, 0.7249], ["Ga", 0.8182, 0.5662, 0.2725], ["O", 0.7579, 0.391, 0.313], ["O", 0.4234, 0.3031, 0.5979], ["O", 0.3421, 0.0157, 0.4268], ["O", 0.0953, 0.9558, 0.5062], ["O", 0.3302, 0.3256, 0.3187], ["O", 0.323, 0.7652, 0.4783], ["Ga", 0.822, 0.2511, 0.825], ["O", 0.6473, 0.9965, 0.7151], ["O", 0.025, 0.7588, 0.5965], ["Ga", 0.7621, 0.7199, 0.3433], ["O", 0.0904, 0.6318, 0.6936], ["O", 0.3801, 0.6625, 0.7175], ["Ga", 0.9401, 0.6414, 0.4451], ["Ga", 0.7074, 0.4028, 0.3821], ["Ga", 0.3907, 0.9316, 0.3693], ["O", 0.5337, 0.479, 0.4816], ["O", 0.826, 0.51, 0.2072], ["Ga", 0.5704, 0.5062, 0.8262], ["Ga", 0.1672, 0.8635, 0.8286], ["O", 0.9105, 0.4839, 0.602], ["Ga", 0.6182, 0.032, 0.6453], ["O", 0.4474, 0.0677, 0.771], ["Ga", 0.2462, 0.3259, 0.3822], ["O", 0.9443, 0.1, 0.5157], ["Ga", 0.1433, 0.9401, 0.5726], ["O", 0.1631, 0.0288, 0.8097], ["Ga", 0.3687, 0.8509, 0.5966], ["Ga", 0.0265, 0.5516, 0.8546], ["N", 0.3361, 0.9849, 0.5612], ["O", 0.1291, 0.093, 0.6115], ["O", 0.4977, 0.312, 0.8156], ["O", 0.8002, 0.5543, 0.6914], ["O", 0.2793, 0.4253, 0.6519], ["O", 0.5555, 0.8968, 0.59], ["Ga", 0.6508, 0.8154, 0.5595], ["N", 0.2378, 0.6573, 0.5851], ["O", 0.7272, 0.8196, 0.7291], ["O", 0.1723, 0.9503, 0.6927], ["O", 0.174, 0.0443, 0.3505], ["Ga", 0.2015, 0.6287, 0.7474], ["O", 0.7179, 0.0894, 0.2838], ["Ga", 0.6841, 0.958, 0.3381], ["N", 0.8378, 0.9245, 0.3308], ["O", 0.208, 0.5732, 0.8589], ["Ga", 0.8571, 0.7357, 0.8542], ["O", 0.7771, 0.3454, 0.4337], ["O", 0.8396, 0.8838, 0.5781], ["O", 0.5292, 0.2378, 0.5061], ["O", 0.8305, 0.2728, 0.5337], ["O", 0.496, 0.1035, 0.3307], ["O", 0.416, 0.5041, 0.7981], ["Ga", 0.8697, 0.6064, 0.558], ["N", 0.9113, 0.1577, 0.7893], ["O", 0.5522, 0.5329, 0.6967], ["Ga", 0.0152, 0.2836, 0.7285], ["O", 0.6337, 0.1934, 0.6112], ["O", 0.2844, 0.2556, 0.7311], ["O", 0.4399, 0.647, 0.2921], ["Ga", 0.8197, 0.0152, 0.7349], ["O", 0.9029, 0.375, 0.8775], ["Ga", 0.4356, 0.6684, 0.3618], ["Ga", 0.9007, 0.9107, 0.4986], ["O", 0.0627, 0.0943, 0.2512], ["O", 0.7444, 0.6156, 0.794], ["Ga", 0.8454, 0.293, 0.6105], ["O", 0.6821, 0.5051, 0.5862], ["Ga", 0.0813, 0.7304, 0.3491], ["O", 0.7798, 0.5942, 0.4009], ["Ga", 0.6197, 0.4319, 0.6546], ["Ga", 0.4825, 0.9665, 0.8231], ["O", 0.4149, 0.9249, 0.6644], ["N", 0.6851, 0.8202, 0.4854], ["Ga", 0.2422, 0.2298, 0.2448], ["O", 0.0223, 0.5267, 0.7813], ["Ga", 0.0872, 0.449, 0.4047], ["Ga", 0.5445, 0.8077, 0.7419], ["O", 0.5904, 0.2227, 0.2201], ["O", 0.0529, 0.2876, 0.5881], ["Ga", 0.2366, 0.4464, 0.8272], ["Ga", 0.5115, 0.4758, 0.5541], ["O", 0.2626, 0.2223, 0.4369], ["O", 0.8317, 0.6902, 0.4966], ["O", 0.5736, 0.0291, 0.4834], ["O", 0.28, 0.5104, 0.3901], ["O", 0.1123, 0.4412, 0.4773], ["O", 0.9678, 0.9687, 0.4288], ["N", 0.943, 0.7421, 0.3066], ["O", 0.5298, 0.6403, 0.5877], ["N", 0.0162, 0.7187, 0.8622], ["Ga", 0.5764, 0.2555, 0.7582], ["Ga", 0.4498, 0.2959, 0.454], ["Ga", 0.6252, 0.9209, 0.4441], ["Ga", 0.3376, 0.5641, 0.6002], ["O", 0.9952, 0.1123, 0.6987], ["O", 0.1881, 0.2604, 0.8436], ["Ga", 0.1763, 0.6201, 0.5105], ["O", 0.333, 0.1264, 0.2582], ["N", 0.6633, 0.6227, 0.8863], ["O", 0.3148, 0.4305, 0.5469], ["O", 0.5408, 0.2701, 0.6914], ["O", 0.6585, 0.5794, 0.2883], ["Ga", 0.0162, 0.0829, 0.8302], ["O", 0.0779, 0.8027, 0.415], ["Ga", 0.3047, 0.2163, 0.8009], ["Ga", 0.6897, 0.2233, 0.4858], ["Ga", 0.1582, 0.1028, 0.69], ["O", 0.3388, 0.9398, 0.8707], ["Ga", 0.3209, 0.9467, 0.7194], ["Ga", 0.2324, 0.2902, 0.5967], ["O", 0.8863, 0.9151, 0.8542], ["Ga", 0.4783, 0.1758, 0.5768], ["Ga", 0.7288, 0.6537, 0.7254], ["O", 0.809, 0.1086, 0.6278], ["Ga", 0.6647, 0.6502, 0.4531], ["Ga", 0.6444, 0.211, 0.2861], ["Ga", 0.4659, 0.5062, 0.2732], ["H", 0.8008, 0.1092, 0.2639], ["H", 0.8471, 0.435, 0.2053], ["H", 0.6251, 0.319, 0.209], ["H", 0.4197, 0.1557, 0.2377], ["H", 0.6553, 0.5732, 0.921], ["H", 0.624, 0.1646, 0.8844], ["H", 0.3254, 0.8787, 0.9005], ["H", 0.6286, 0.6918, 0.8933]]}, "structure_after_r2scan": {"lattice_angstrom": [[10.97, 0.0, 0.0], [-5.485, 9.5, 0.0], [0.0, 0.0, 25.45]], "sites_fractional": [["W", 0.1484, 0.5905, 0.0481], ["S", 0.8132, 0.2564, 0.9879], ["S", 0.8145, 0.2579, 0.1114], ["W", 0.3137, 0.9242, 0.0486], ["S", 0.9802, 0.59, 0.9871], ["S", 0.9837, 0.5913, 0.1094], ["W", 0.147, 0.0905, 0.0489], ["S", 0.8159, 0.7597, 0.9886], ["S", 0.815, 0.7576, 0.1113], ["W", 0.3134, 0.4235, 0.0496], ["S", 0.9801, 0.091, 0.9874], ["S", 0.9814, 0.0916, 0.111], ["W", 0.481, 0.7582, 0.0493], ["S", 0.1472, 0.4225, 0.987], ["S", 0.1474, 0.4248, 0.1108], ["W", 0.4795, 0.2566, 0.0493], ["S", 0.1469, 0.9243, 0.9869], ["S", 0.1479, 0.9245, 0.1108], ["W", 0.6474, 0.5913, 0.0496], ["S", 0.3137, 0.2575, 0.9874], ["S", 0.3127, 0.2561, 0.111], ["W", 0.8144, 0.925, 0.0497], ["S", 0.4793, 0.5904, 0.9883], ["S", 0.4805, 0.5911, 0.1112], ["W", 0.6473, 0.0909, 0.0498], ["S", 0.3152, 0.7582, 0.9868], ["S", 0.3134, 0.7574, 0.1103], ["W", 0.8143, 0.4236, 0.0493], ["S", 0.4819, 0.0916, 0.9875], ["S", 0.4788, 0.0894, 0.1108], ["W", 0.9819, 0.7581, 0.049], ["S", 0.6472, 0.4229, 0.9882], ["S", 0.6462, 0.4234, 0.1105], ["W", 0.9806, 0.2577, 0.0492], ["S", 0.6481, 0.9249, 0.9878], ["S", 0.6472, 0.924, 0.1114], ["O", 0.1778, 0.4354, 0.7531], ["Ga", 0.9981, 0.2934, 0.5168], ["O", 0.7649, 0.0837, 0.4052], ["N", 0.5153, 0.8748, 0.3803], ["Ga", 0.3675, 0.1843, 0.3327], ["O", 0.363, 0.4114, 0.2177], ["O", 0.5971, 0.6759, 0.3866], ["O", 0.0537, 0.2785, 0.3807], ["Ga", 0.3598, 0.4726, 0.7193], ["O", 0.7562, 0.3323, 0.7726], ["O", 0.2565, 0.8131, 0.3289], ["O", 0.251, 0.8156, 0.7736], ["O", 0.5082, 0.3248, 0.3858], ["Ga", 0.934, 0.0856, 0.5916], ["O", 0.9129, 0.3449, 0.6865], ["O", 0.9975, 0.6064, 0.5064], ["Ga", 0.928, 0.0861, 0.3885], ["Ga", 0.374, 0.9571, 0.4894], ["O", 0.6402, 0.1209, 0.8557], ["Ga", 0.1517, 0.0075, 0.4292], ["O", 0.534, 0.8458, 0.81], ["Ga", 0.0762, 0.6378, 0.6242], ["O", 0.0092, 0.5636, 0.3859], ["Ga", 0.0135, 0.9633, 0.3], ["Ga", 0.8968, 0.4841, 0.7245], ["Ga", 0.8143, 0.579, 0.2734], ["O", 0.7519, 0.4045, 0.3138], ["O", 0.4218, 0.3108, 0.5982], ["O", 0.3416, 0.0275, 0.4277], ["O", 0.0941, 0.9656, 0.5066], ["O", 0.3275, 0.3384, 0.3189], ["O", 0.3188, 0.7727, 0.4773], ["Ga", 0.8181, 0.253, 0.8243], ["O", 0.6457, 0.0004, 0.7146], ["O", 0.0243, 0.7661, 0.5964], ["Ga", 0.7603, 0.7333, 0.3436], ["O", 0.0873, 0.6364, 0.6932], ["O", 0.3762, 0.6666, 0.7173], ["Ga", 0.9387, 0.6509, 0.4457], ["Ga", 0.7038, 0.415, 0.3826], ["Ga", 0.3908, 0.9447, 0.3694], ["O", 0.5328, 0.488, 0.4817], ["O", 0.8249, 0.5146, 0.2097], ["Ga", 0.5652, 0.5069, 0.8261], ["Ga", 0.1613, 0.8653, 0.828], ["O", 0.9088, 0.4912, 0.6021], ["Ga", 0.616, 0.039, 0.6453], ["O", 0.4455, 0.0706, 0.771], ["Ga", 0.247, 0.3385, 0.3834], ["O", 0.9408, 0.1069, 0.5158], ["Ga", 0.142, 0.9479, 0.5729], ["O", 0.1587, 0.0311, 0.8088], ["Ga", 0.3668, 0.8579, 0.5964], ["Ga", 0.0216, 0.5544, 0.8545], ["N", 0.334, 0.9919, 0.5611], ["O", 0.1282, 0.1013, 0.6113], ["O", 0.4921, 0.3135, 0.8153], ["O", 0.7942, 0.5558, 0.6915], ["O", 0.2761, 0.4316, 0.6519], ["O", 0.5538, 0.9052, 0.5894], ["Ga", 0.6503, 0.8238, 0.5601], ["N", 0.2365, 0.6642, 0.5847], ["O", 0.7233, 0.822, 0.7294], ["O", 0.1741, 0.9588, 0.6909], ["O", 0.175, 0.0558, 0.3507], ["Ga", 0.1969, 0.6325, 0.7471], ["O", 0.7267, 0.1107, 0.2878], ["Ga", 0.6847, 0.9733, 0.3402], ["N", 0.8366, 0.9372, 0.3318], ["O", 0.2036, 0.5772, 0.8585], ["Ga", 0.8516, 0.7367, 0.8532], ["O", 0.7728, 0.3578, 0.4346], ["O", 0.8389, 0.892, 0.5787], ["O", 0.5278, 0.2475, 0.5068], ["O", 0.8285, 0.2808, 0.5336], ["O", 0.496, 0.1159, 0.3307], ["O", 0.4114, 0.5067, 0.7984], ["Ga", 0.868, 0.614, 0.5584], ["N", 0.9075, 0.1601, 0.7887], ["O", 0.5467, 0.5361, 0.6964], ["Ga", 0.0107, 0.287, 0.7284], ["O", 0.6312, 0.2017, 0.6119], ["O", 0.2792, 0.2604, 0.7313], ["O", 0.4372, 0.6611, 0.293], ["Ga", 0.8165, 0.0175, 0.7345], ["O", 0.8983, 0.377, 0.877], ["Ga", 0.4349, 0.6816, 0.3628], ["Ga", 0.8994, 0.9191, 0.4988], ["O", 0.0625, 0.1054, 0.2521], ["O", 0.7389, 0.6172, 0.7938], ["Ga", 0.8421, 0.3003, 0.6103], ["O", 0.6805, 0.5124, 0.5863], ["Ga", 0.0794, 0.7414, 0.3498], ["O", 0.778, 0.6064, 0.4015], ["Ga", 0.6139, 0.4343, 0.6543], ["Ga", 0.4789, 0.9691, 0.8233], ["O", 0.4132, 0.9302, 0.6643], ["N", 0.6842, 0.8287, 0.486], ["Ga", 0.2405, 0.245, 0.2467], ["O", 0.0177, 0.5329, 0.7811], ["Ga", 0.0865, 0.4598, 0.4047], ["Ga", 0.5413, 0.8117, 0.7414], ["O", 0.5935, 0.2343, 0.2197], ["O", 0.0516, 0.2949, 0.5875], ["Ga", 0.2319, 0.4493, 0.8273], ["Ga", 0.5108, 0.4842, 0.5542], ["O", 0.2604, 0.2322, 0.438], ["O", 0.8308, 0.699, 0.4975], ["O", 0.5707, 0.0378, 0.4843], ["O", 0.2797, 0.5224, 0.391], ["O", 0.11, 0.4484, 0.4773], ["O", 0.967, 0.9779, 0.429], ["N", 0.9412, 0.7544, 0.3075], ["O", 0.5292, 0.6485, 0.5882], ["N", 0.0115, 0.7215, 0.8632], ["Ga", 0.5725, 0.2585, 0.7583], ["Ga", 0.4479, 0.3043, 0.4544], ["Ga", 0.6244, 0.9308, 0.4455], ["Ga", 0.3372, 0.5724, 0.6006], ["O", 0.9917, 0.1161, 0.6979], ["O", 0.182, 0.2625, 0.843], ["Ga", 0.1747, 0.6272, 0.5106], ["O", 0.34, 0.149, 0.2574], ["N", 0.6603, 0.6182, 0.8869], ["O", 0.3144, 0.4392, 0.547], ["O", 0.534, 0.2734, 0.6918], ["O", 0.6557, 0.5947, 0.2876], ["Ga", 0.0116, 0.0851, 0.8292], ["O", 0.077, 0.8129, 0.4159], ["Ga", 0.2996, 0.219, 0.8008], ["Ga", 0.6875, 0.2322, 0.486], ["Ga", 0.156, 0.1089, 0.6893], ["O", 0.3325, 0.9365, 0.8703], ["Ga", 0.3186, 0.9512, 0.7193], ["Ga", 0.2307, 0.2983, 0.5966], ["O", 0.8813, 0.9158, 0.8522], ["Ga", 0.4756, 0.1824, 0.5768], ["Ga", 0.7225, 0.6552, 0.7253], ["O", 0.8063, 0.116, 0.6271], ["Ga", 0.6633, 0.6594, 0.4533], ["Ga", 0.6451, 0.2247, 0.2859], ["Ga", 0.4626, 0.5208, 0.2729], ["H", 0.8034, 0.1239, 0.2653], ["H", 0.9205, 0.5492, 0.1983], ["H", 0.6564, 0.3272, 0.2054], ["H", 0.4265, 0.1821, 0.2361], ["H", 0.6567, 0.5639, 0.9198], ["H", 0.6233, 0.1653, 0.8854], ["H", 0.3168, 0.8681, 0.8974], ["H", 0.6224, 0.683, 0.8969]]}, "definitions": "The barrier for holes is the channel's valence edge less the insulator's, and that for electrons is the insulator's conduction edge less the channel's. By our own rule, the glass's valence edge passes over one filled level for every 20 anions, which in oxides usually puts it 0.2 to 0.7 eV under the highest, and with nitrogen can put it further. Its conduction edge passes over up to as many empty levels that are spread over fewer than ten atoms.", "run_times": ["r²SCAN and HSE06 on the channel in our DFT code, 2 runs (3 to 12 atoms): 22 to 28 s each on 16 vCPUs (AMD EPYC, Intel Xeon).", "melt, quench and vibrations of the glass with PET-MAD, 6 runs (124 atoms): 2,705 to 3,780 s each on 4 vCPUs (AMD EPYC).", "r²SCAN relaxation of the glass in our DFT code, 6 runs (124 atoms): 162 to 2,187 s each on 16 vCPUs (AMD EPYC, Intel Xeon).", "levels of the glass in our DFT code, once with HSE06 and twice with dielectric-dependent PBE0, 6 runs (124 atoms): 413 to 1,172 s each on 16 vCPUs (AMD EPYC, Intel Xeon).", "melt and quench of the film with PET-MAD, 16 runs (150 atoms): 1,989 to 5,674 s each on 4 vCPUs (AMD EPYC).", "relaxation of the sheet on the film with PET-MAD and D3, 16 runs (186 atoms): 515 to 1,269 s each on 4 vCPUs (AMD EPYC).", "r²SCAN+rVV10 relaxation of the stack in our DFT code, 16 runs (186 atoms): 65 to 136 s each on 16 vCPUs (AMD EPYC, Intel Xeon)."]}